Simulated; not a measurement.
{"fragment": "Ru(Me-amd)2(CO)2", "formula": "RuC10H18N4O2", "covered_by": "NH*, 9 in the cell, or 5.7 a nm²", "abbreviations": {"Me-amd": "N,N'-dimethylacetamidinate, C4H9N2"}, "face": "Ru(0001)", "about": "Part of a network of reactions for the thermal atomic layer deposition of Ru on itself. The slab was cut from the crystal at rev-vdW-DF2's lattice (a = 2.711, c = 4.276 Å), and is 6.4 Å thick, with its lowest 50% of atoms held. In rev-vdW-DF2's tests of this slab with Cl, CO and an adatom, a finer k-mesh than the energies' moved an energy of adsorption by up to 0.01 eV (0.5%), a wider cell (where the site was the same) by 0.01 eV (0.6%), and more held layers by 0.07 eV (3.3%), where the percentages are of those energies' mean size.", "method": "Plane-wave PAW DFT in our DFT code. rev-vdW-DF2 made the structures and vibrations, from starts that learned potentials proposed, and r²SCAN+rVV10, optB88-vdW and RPBE are single points on those structures. optB88-vdW is close kin to rev-vdW-DF2, so their agreement shows little. RPBE has no dispersion, so it binds large fragments too weakly, to the slab and to each other. A star marks what is adsorbed. Energies are electronic, with no zero-point energy unless they say so. PET-MAD ran with D3 dispersion. The slab is Ru100, with its lowest 50 atoms held, in a cell of 1.59 nm² by 27.5 Å, with a dipole correction. Its k-mesh is 2×2 shifted for structures and 3×3 shifted for energies, which are extrapolated from a Gaussian smearing of 0.2 eV. Each energy had a search for lower electronic states. rev-vdW-DF2's also tested for a magnet, and the other methods have spin only where it found one. In a bond or a structure the slab's atoms are marked (s) and the layer's (l), and z is from the slab's highest atom under the layer alone. Atoms count as bonded within 1.22 times the sum of their covalent radii plus 0.1 Å, and hollows of different stacking aren't told apart. Wavenumbers are with the slab held still, so by the reduced mass the stretch of a bond to one of its atoms is too low, by up to about half where that atom is much the lighter. The layer is held still too, so the stretch of a heavy atom's bond to one of its light atoms can be several times too low. The layer's copies are spectators, and whatever the equation names is added to them. Every structure has that same count, which stay whole on the slab but are arranged anew, and its energy is taken against the layer alone, as its own search arranged it, which needn't be the lowest way. What is added can squeeze the spectators into the rest of a small cell, which can cost more than on a wide face at this coverage. Only a metal atom that is added, bare or in a complex, may bond to spectators, and not if one of its ligands is their like. Any other bond to one counts as another species, and so as another step. Whether such a layer would form, or last at a process's temperature, isn't tested here.", "the_layer_alone_in_rev-vdW-DF2": {"copies_by_their_bonds": {"N to 3 Ru": 9}}, "known_errors": ["Against 9 binding energies of H, O and small molecules on Ru, Rh and Ir, derived from measurements, the mean absolute error was 0.33 eV (29% of the mean size) in rev-vdW-DF2, 0.49 (43%) in r²SCAN+rVV10, 0.33 (29%) in optB88-vdW and 0.29 (25%) in RPBE. In rev-vdW-DF2, all of them were too strong. RPBE's error is mostly that of NH₃ and two alkanes, which it binds too weakly or not at all. In rev-vdW-DF2, 7 differences between them of over 0.2 eV (0.61 on average) were 25% off, and 100% had the right sign. So rev-vdW-DF2 missed our pass mark (0.2 eV and 25%, with differences under 50% off and 85% right in sign). Trends between faces are barely tested. No measured case had a halogen, a precursor or a large ligand, or was on Mo or a compound.", "In all 26 whole reactions that were checked against tabulated enthalpies (of metal halides, carbonyls and RuO₄), all four methods put the way from the gaseous precursor to the film too far uphill, by a mean 1.6 to 1.9 eV a molecule (47% to 57% of the mean size). Their spread doesn't show this error, and how it's shared among the steps is unknown.", "That check is of clean faces. Among spectators only two values were checked, water's binding among O on Ru and CO's barrier to burning among O on Rh (with 0.44 of a layer, against the measured 0.5), and the mean absolute error was 0.18 eV (20% of the mean size) in rev-vdW-DF2, 0.33 (37%) in r²SCAN+rVV10, 0.18 (21%) in optB88-vdW and 0.27 (30%) in RPBE. These are too few for a pass.", "A lower arrangement may exist. A fragment that is no step's reactant has seldom had such a start.", "Of 161 random states and tops on covered faces, a search twice as long from another seed found one lower by over 0.1 eV for 29 (18%), by 1.12 eV at most, and only a higher one for 25. It found one for 1 of the 2 that had none.", "In 14 random cases with no spin in the narrower cells, VASP's r²SCAN+rVV10 gave the saddles' heights over their two ends within 0.008 eV of this program's on average (1.0% of their mean size), and 0.04 eV at worst."], "search": "The learned potential PET-MAD relaxed 56 starts, and then 48 changes to the lowest. The starts brought the free molecule down onto the layer or into a hole in it, or took its poses from the clean face, so a lower form may lie behind a barrier. One more had DFT's state on the clean face, held while the spectators settled. Another learned potential relaxed the lowest again. DFT relaxed 6 of the proposed structures.", "reaction": "Ru(Me-amd)2(CO)2(g) → Ru(Me-amd)2(CO)2*", "its_energy_eV": {"covered": {"rev-vdW-DF2": -3.36, "r²SCAN+rVV10": -4.11, "optB88-vdW": -3.28, "RPBE": 0.94, "range": "5.05 eV, 173% of their mean size (0.83 eV without RPBE)", "signs": "differ, but only by RPBE's"}, "clean": {"rev-vdW-DF2": -4.72, "r²SCAN+rVV10": -5.53, "optB88-vdW": -4.61, "RPBE": -0.78}}, "rise_from_the_clean_face_eV": {"rev-vdW-DF2": 1.36, "r²SCAN+rVV10": 1.41, "optB88-vdW": 1.33, "RPBE": 1.72, "range": "0.39 eV, 27% of their mean size (0.08 eV without RPBE)", "signs": "agree"}, "entrance": "PET-MAD pressed the molecule through the layer onto the slab and lifted it off in several ways, and DFT relaxed only the highest point of the lowest one or two, with the height of its centre held and springs that keep its bonds from stretching far, which can raise it. A point whose layer then moved by over 0.8 Å is passed over, so the easiest way in may be lower. It lay 3.5 Å from the slab, and at -0.46 eV against the free molecule in rev-vdW-DF2. So no clear barrier over the gas was seen, but the potential may hide one further in.", "in_rev-vdW-DF2": {"bonded": "Ru to 2 Ru; N to 1 Ru (×3); H to 1 Ru; N to 2 Ru; C to 1 Ru", "bonded_on_the_clean_face": "Ru to 2 Ru; N to 1 Ru (×3); H to 1 Ru; N to 2 Ru; C to 1 Ru", "bonds_to_the_slab_Å": {"Ru1–Ru(s)": [2.77, 2.82], "N6–Ru(s)": [2.15], "N12–Ru(s)": [2.19], "H18–Ru(s)": [2.01], "N21–Ru(s)": [2.14, 2.26], "N27–Ru(s)": [2.17], "C34–Ru(s)": [2.02]}, "own_bonds_Å": {"C2–N6": 1.47, "N6–C7": 1.32, "C7–C8": 1.51, "Ru1–N12": 2.2, "C7–N12": 1.4, "N12–C13": 1.48, "C17–N21": 1.47, "Ru1–C22": 2.11, "N21–C22": 1.43, "C22–C23": 1.51, "Ru1–N27": 2.17, "C22–N27": 1.39, "N27–C28": 1.47, "Ru1–C32": 1.85, "C32–O33": 1.17, "Ru1–C34": 2.05, "C34–O35": 1.2}, "bader_charge_e": -1.07, "bader_charges_e": {"Ru1": 0.71, "C2": 0.32, "N6": -1.08, "C7": 0.93, "C8": 0.01, "N12": -1.01, "C13": 0.3, "C17": 0.32, "N21": -0.97, "C22": 0.64, "C23": 0.04, "N27": -0.99, "C28": 0.31, "C32": 0.82, "O33": -1.15, "C34": 0.68, "O35": -1.15}, "work_function_eV": {"the_layer_alone": 3.68, "with_it": 3.35}, "wavenumbers_cm-1": "53 70 77 95 101 105 114 130 145 150 160 168 192 208 213 222 231 235 244 256 274 280 287 308 316 355 371 382 398 400 410 413 429 459 461 464 491 506 517 537 538 547 580 583 599 750 780 918 940 989 1002 1003 1007 1051 1064 1079 1082 1086 1088 1092 1096 1118 1128 1223 1257 1301 1335 1346 1361 1362 1382 1384 1385 1399 1403 1411 1416 1418 1423 1435 1444 1451 1453 1482 1507 1658 1878 2702 2856 2898 2905 2908 2916 2925 2942 2959 2963 2976 2981 2984 3020 3025 3036 3074 3086", "to_the_nearest_spectators_Å": ["H24–H(l) 1.96", "H16–H(l) 2.25", "H5–H(l) 2.47"], "structure_Å": "Ru1 0.00 0.00 2.32; C2 -3.77 2.55 2.77; H3 -4.61 2.15 2.17; H4 -3.79 2.03 3.75; H5 -3.98 3.62 2.93; N6 -2.52 2.34 2.04; C7 -1.39 2.47 2.71; C8 -1.36 3.04 4.11; H9 -0.75 2.44 4.79; H10 -0.91 4.05 4.07; H11 -2.36 3.14 4.54; N12 -0.16 2.18 2.11; C13 1.00 2.81 2.77; H14 1.92 2.49 2.26; H15 1.09 2.52 3.83; H16 0.94 3.91 2.69; C17 -3.41 -0.65 2.44; H18 -4.07 -0.01 1.80; H19 -3.08 0.02 3.25; H20 -4.06 -1.45 2.84; N21 -2.25 -1.20 1.72; C22 -1.26 -1.66 2.63; C23 -1.70 -2.15 4.00; H24 -2.29 -3.08 3.91; H25 -0.84 -2.37 4.64; H26 -2.32 -1.42 4.52; N27 -0.10 -2.15 2.05; C28 0.77 -2.99 2.87; H29 0.97 -2.55 3.86; H30 1.72 -3.12 2.34; H31 0.31 -3.99 2.99; C32 0.34 0.10 4.13; O33 0.60 0.15 5.28; C34 1.99 -0.21 1.90; O35 2.92 -0.40 2.63; Ru(s) -1.43 -0.16 -0.10; Ru(s) 1.44 -0.10 -0.05; Ru(s) -2.72 2.24 -0.09; Ru(s) -0.01 2.26 -0.08; Ru(s) -4.09 -0.07 -0.21; Ru(s) -2.68 -2.41 0.01; Ru(s) 0.04 -2.45 -0.10; H(l) -2.62 -4.02 2.22; H(l) 2.69 5.23 2.18; H(l) -5.48 5.44 2.21"}, "run_times": ["a search for a fragment's layers with the learned potential PET-MAD (162 atoms): 2,599 s on 16 vCPUs (AMD EPYC).", "anneals by molecular dynamics, and relaxations with a learned potential, and not DFT (118 atoms): 104 s on one shared H100.", "relaxations with a learned potential, and not DFT, 2 runs (118 to 153 atoms): 1 to 2 s each on one shared H100.", "rev-vdW-DF2 relaxation of a slab in our DFT code, 10 runs (118 to 153 atoms): 101 to 1,763 s each on 16 vCPUs (AMD EPYC, Intel Xeon).", "rev-vdW-DF2 single point on a slab in our DFT code, with a search for lower electronic states, 4 runs (118 atoms): 50 to 2,722 s each on 16 vCPUs (AMD EPYC, Intel Xeon).", "a search for a fragment's poses with the learned potential PET-MAD (135 atoms): 962 s on 16 vCPUs (AMD EPYC).", "a search for a fragment's poses among spectators with the learned potential PET-MAD (153 atoms): 2,293 s on 16 vCPUs (AMD EPYC).", "a search for spectators' places around a held fragment with the learned potential PET-MAD (153 atoms): 98 s on 16 vCPUs (AMD EPYC).", "r²SCAN+rVV10 single point on a slab in our DFT code, with a search for lower electronic states, 4 runs (118 to 153 atoms): 401 to 742 s each on 16 vCPUs (AMD EPYC).", "optB88-vdW single point on a slab in our DFT code, with a search for lower electronic states, 4 runs (118 to 153 atoms): 131 to 227 s each on 16 vCPUs (AMD EPYC).", "RPBE single point on a slab in our DFT code, with a search for lower electronic states, 4 runs (118 to 153 atoms): 74 to 313 s each on 16 vCPUs (AMD EPYC, Intel Xeon).", "a run of our DFT code that needed more memory, 3 runs (118 to 153 atoms): 333 to 693 s each on 16 vCPUs (AMD EPYC, Intel Xeon).", "rev-vdW-DF2 single point on a slab in our DFT code, with a search for lower electronic states, 3 runs (118 to 153 atoms): 447 to 1,240 s each on 32 vCPUs (AMD EPYC, Intel Xeon).", "rev-vdW-DF2 force constants of an adsorbate by finite differences in our DFT code, 6 runs (153 atoms): 1,339 to 5,114 s each on 16 vCPUs (AMD EPYC, Intel Xeon).", "rev-vdW-DF2 relaxation with a molecule's height held in our DFT code, with the learned potential PET-MAD choosing the steps, 2 runs (153 atoms): 1,258 to 5,663 s each on 16 vCPUs (Intel Xeon)."]}